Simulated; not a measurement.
{"formula": "Li2PaTe3", "space_group": "C2/m", "property": "magnetic ground state among collinear orders", "method": {"name": "r²SCAN+rVV10", "program": "dft", "known_error": "On compounds of Ce, Yb and the actinides in our tests, it told rightly whether a magnet has a net moment or is an antiferromagnet in 29 of 41, and gave moments to 30 of 43 that have no magnetic order. Its competing phases and elements may have used any of our builds. Put on one zero, their energies agreed within 0.13 meV per atom in nine of ten, but about one magnetic run in fifty ended in another state."}, "notes": ["The moments are spins alone, and a site's is that within a sphere whose radius is about 0.4 of its atom's shortest bond.", "The values with spin–orbit coupling rest on a further run, with no atom moved and the spins started along c. All the others leave it out.", "Few compounds of Pa have been made, so a missing competing phase is likelier than usual.", "A partly filled 5f shell has several states in r²SCAN, and a calculation can end in one that is up to 0.1 eV per atom above the lowest, with another gap and another ranking of the magnetic orders.", "The moments on protactinium are the spins alone, without the orbital moment, which opposes the spin and is usually as large or larger. The real moments on protactinium, and their order, may be quite different, or they may vanish.", "The fillings of the 5f orbitals in these states weren't compared, so some of the difference between them may not be a coupling of the spins.", "With moments on an open 5f shell, the gap in r²SCAN+rVV10 was typically one to two thirds of HSE06's in our tests, both without spin–orbit coupling, which may narrow them.", "With spin–orbit coupling a gap in r²SCAN+rVV10 is usually too narrow, so it needn't be nearer the real one than the gap without."], "caution": "Some of these results are doubtful; see the notes after them.", "values": {"magnetic_order": "antiferromagnetic", "kind_of_order_is_decided_in_this_method": true, "net_moment_μB_per_formula_unit": 0.0, "site_moments_μB": {"Pa": [1.06, -1.06]}, "with_spin_orbit": {"sizes_of_spin_moments_μB": {"Pa": 0.96}}, "without_it_on_the_same_k_points": {"sizes_of_spin_moments_μB": {"Pa": 1.06}}, "list_of_orders": [{"order": "the ground state's order (spins opposed in all of the Pa–Pa pairs at 4.24 Å, all at 4.42 Å, none at 7.42 Å, all at 7.45 Å and none at 7.48 Å)", "energy_meV_per_magnetic_atom": -66}, {"order": "spins opposed in all of the Pa–Pa pairs at 4.24 Å, all at 4.42 Å, all at 7.42 Å, none at 7.45 Å and none at 7.48 Å", "energy_meV_per_magnetic_atom": -65}, {"order": "spins opposed in half of the Pa–Pa pairs at 4.24 Å, all at 4.42 Å, half at 7.42 Å, none at 7.45 Å and half at 7.48 Å", "energy_meV_per_magnetic_atom": -64}, {"order": "spins opposed in all of the Pa–Pa pairs at 4.24 Å, none at 4.42 Å, all at 7.42 Å, none at 7.45 Å and all at 7.48 Å", "energy_meV_per_magnetic_atom": -63}, {"order": "parallel spins", "energy_meV_per_magnetic_atom": 0}]}, "structure": {"cell": {"a": 7.544, "b": 13.073, "c": 7.406, "beta": 109.89}, "sites": [["Li", "2a", 0, 0, 0], ["Li", "2d", 0, 0.5, 0.5], ["Li", "4g", 0, 0.3274, 0], ["Pa", "4h", 0, 0.1661, 0.5], ["Te", "4i", 0.251, 0, 0.7583], ["Te", "8j", 0.2492, 0.1668, 0.2464]], "relaxed_in": "r²SCAN+rVV10", "starting_structure": "a calculated one from the Alexandria database"}, "ground_state": {"method": "r²SCAN+rVV10", "program": "dft", "energy_above_hull_meV_per_atom": 6}, "notes_on_the_results": {"notes": ["By their coarse meshes of k-points, the list's energies can be several meV off.", "Spins are opposed in all of the Pa–Pa pairs at 4.34 Å and in all at 4.36 Å.", "This is the lowest state found from 13 collinear starts. The list's distances and energies, per Pa, are from rougher runs with fewer k-points, on the structure relaxed from parallel spins. With the two compared states relaxed and with the full k-points, this state lies 93 meV per Pa below parallel spins. The list leaves out further states, from −63 up.", "The ground state's band edges weren't searched for again with spin–orbit coupling, so its gap with that may be too wide."]}}